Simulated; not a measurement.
{"formula": "NiMnIn2O6", "space_group": "P2_1/c", "property": "effective masses", "method": {"name": "r²SCAN+U without spin–orbit coupling or phonons, as the bare bands' conductivity masses, averaged over each edge's carriers at 300 K", "program": "The DFT code and BoltzTraP2 26.3.1", "known_error": "We have no test on magnets, whose masses depend strongly on the functional and the U."}, "notes": ["A carrier's mass is the harmonic mean over directions.", "The distance to the next band is the least at one k-point, among the states within 0.1 eV of the edge.", "A density-of-states mass is that of one band with both spins which would hold as many carriers.", "Spin–orbit coupling on its heavy atoms can change the masses markedly.", "The moments are held in their order, which a real crystal may have lost at 300 K. Another order, even of nearly the same energy, can halve or double a heavy mass.", "These masses can depend strongly on the U, and with the same U two codes differed by a quarter in one of our tests. Real carriers in such a crystal may hop as small polarons, which are left out.", "Coordinates of k are in the reciprocal axes of the conventional cell.", "The remaining notes are on the crystal's structure and ground state.", "In our tests on oxides, the gap in r²SCAN with a U missed measured ones by 0.5 eV on average, and was about as often too wide as too narrow.", "r²SCAN+U can choose the wrong magnetic order, or give one to a crystal that really has none."], "values": {"electron_mass_mₑ": 1.6, "electron_masses_by_direction_mₑ": {"at 10° from c": 1.0, "along b": 1.6, "at 10° from the normal to the bc plane": 3.1}, "electron_density_of_states_mass_mₑ": 1.5, "effective_density_of_conduction_states_at_300_K_per_cm3": 4.8e+19, "conduction_bottom_at": "near k = (0.13, 0, 0.21)", "distance_to_the_next_conduction_band_of_its_spin_eV": 0.18, "distance_to_the_conduction_bottom_of_the_other_spin_eV": 0.48, "hole_mass_mₑ": 1.6, "hole_masses_by_direction_mₑ": {"along b": 1.0, "at 14° from a": 1.3, "at 14° from the normal to the ab plane": 11}, "hole_density_of_states_mass_mₑ": 1.5, "effective_density_of_valence_states_at_300_K_per_cm3": 4.4e+19, "valence_top_at": "zone-boundary point k = (0.5, 0, 0)", "distance_to_the_next_valence_band_of_its_spin_eV": 0.0, "distance_to_the_valence_top_of_the_other_spin_eV": 0.64}, "structure": {"cell": {"a": 5.139, "b": 5.352, "c": 9.136, "beta": 124.02}, "sites": [["Ni", "2a", 0, 0, 0], ["Mn", "2d", 0.5, 0, 0.5], ["In", "4e", 0.2246, 0.0631, 0.7472], ["O", "4e", 0.1406, 0.1896, 0.4377], ["O", "4e", 0.2448, 0.7062, 0.4281], ["O", "4e", 0.3882, 0.0577, 0.2621]], "relaxed_in": "r²SCAN+U (U = 2.4 eV on Ni and 1.7 eV on Mn)", "starting_structure": "a calculated one from the Materials Project"}, "ground_state": {"method": "r²SCAN+U", "program": "dft", "energy_above_hull_meV_per_atom": 43, "magnetic_order": "ferromagnetic"}, "run_times": {"this_property": ["r²SCAN+U single point with band energies, 6 runs (20 atoms, 200 k-points, spin-polarised): from 17 s (bands at 78 k-points) to 38 s (bands at 261 k-points) on 16 vCPUs (AMD EPYC), summing to 2.9 min.", "BoltzTraP2, band interpolation and Boltzmann transport (20 atoms, 9 bands, 587 irreducible k-points): 8 s on 4 vCPUs (AMD EPYC).", "Together these used 46 vCPU-minutes."]}}